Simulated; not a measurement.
{"formula": "CsScSnBr6", "space_group": "P312", "property": "band gap", "method": {"name": "HSE06, without phonons or spin–orbit coupling, but for the values that name the coupling", "program": "dft", "known_error": "In our tests on 31 oxides and halides of Zn, Cd, Ga, In, Ge, Sn or Sb, HSE06's gap was nearly always narrower than the measured one, by 0.55 eV on average."}, "notes": ["HSE06's band edges were sought on its k-mesh, at points where the ground state's bands lie at or near their edges, and where its own levels pointed to a narrower gap. So a place that symmetry doesn't fix is usually taken from those bands, and is only rough.", "The change that spin–orbit coupling makes to the gap is from HSE06 made self-consistent with it.", "Coordinates of k are in the reciprocal axes of the conventional cell."], "structure": {"cell": {"a": 7.317, "c": 7.767}, "sites": [["Cs", "1a", 0, 0, 0], ["Sc", "1d", "1/3", "2/3", 0.5], ["Sn", "1f", "2/3", "1/3", 0.5], ["Br", "6l", 0.0308, 0.383, 0.2986]], "relaxed_in": "r²SCAN+rVV10", "starting_structure": "a calculated one from the Alexandria database"}, "values": {"band_gap_eV": 3.65, "gap_type": "indirect, but nearly direct", "valence_top_at": "near k = (0.67, −0.33, 0.38)", "conduction_bottom_at": "near k = (0.33, −0.16, 0.04)", "least_direct_gap_eV": 3.68, "least_direct_gap_at": "near k = (0.44, −0.22, 0.28)", "band_gap_with_spin_orbit_eV": 3.56, "least_direct_gap_with_spin_orbit_eV": 3.58}, "ground_state": {"method": "r²SCAN+rVV10", "program": "dft", "energy_above_hull_meV_per_atom": 60, "band_gap_eV": 2.82, "band_gap_with_spin_orbit_eV": 2.73, "magnetic_order": "none"}, "run_times": {"this_property": ["HSE06 single point with band energies, 2 runs (9 atoms): 23 s (12 k-points, bands at 3 k-points) and 47 s (48 k-points, bands at 5 k-points) on 16 vCPUs (Intel Xeon).", "HSE06+SOC single point with band energies (9 atoms, 12 k-points, bands at 3 k-points): 6.0 min on 16 vCPUs (Intel Xeon).", "Together these used 1.9 vCPU-hours."]}}